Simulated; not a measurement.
{"step": "MoCl5* → MoCl4* + Cl*", "covered_by": "CO*, 6 in the cell, or 5.3 a nm²", "face": "Mo(110)", "about": "Part of a network of reactions for the thermal atomic layer deposition of Mo on itself. The slab was cut from the crystal at rev-vdW-DF2's lattice (a = 3.149 Å), and is 6.7 Å thick, with its lowest 50% of atoms held. In rev-vdW-DF2's tests of this slab with Cl, CO and an adatom, a finer k-mesh than the energies' moved an energy of adsorption by up to 0.03 eV (1.5%), a wider cell (where the site was the same) by 0.02 eV (0.8%), and more held layers by 0.02 eV (0.9%), where the percentages are of those energies' mean size. ", "method": "Plane-wave PAW DFT in our DFT code. rev-vdW-DF2 made the structures and vibrations, from starts that learned potentials proposed, and r²SCAN+rVV10, optB88-vdW and RPBE are single points on those structures. optB88-vdW is close kin to rev-vdW-DF2, so their agreement shows little. RPBE has no dispersion, so it binds large fragments too weakly, to the slab and to each other. A star marks what is adsorbed. Energies are electronic, with no zero-point energy unless they say so. PET-MAD ran with D3 dispersion. The slab is Mo64, with its lowest 32 atoms held, in a cell of 1.12 nm² by 25 Å, with a dipole correction. Its k-mesh is 2×2 shifted for structures and 3×3 for energies, which are extrapolated from a Gaussian smearing of 0.2 eV. Each energy had a search for lower electronic states. rev-vdW-DF2's also tested for a magnet, and the other methods have spin only where it found one. In a bond or a structure the slab's atoms are marked (s) and the layer's (l), and z is from the slab's highest atom under the layer alone. Atoms count as bonded within 1.22 times the sum of their covalent radii plus 0.1 Å, and hollows of different stacking aren't told apart. Wavenumbers are with the slab held still, so by the reduced mass the stretch of a bond to one of its atoms is too low, by up to about half where that atom is much the lighter. The layer is held still too, so the stretch of a heavy atom's bond to one of its light atoms can be several times too low. The layer's copies are spectators, and whatever the equation names is added to them. Every structure has that same count, which stay whole on the slab but are arranged anew, and its energy is taken against the layer alone, as its own search arranged it, which needn't be the lowest way. What is added can squeeze the spectators into the rest of a small cell, which can cost more than on a wide face at this coverage. Only a metal atom that is added, bare or in a complex, may bond to spectators, and not if one of its ligands is their like. Any other bond to one counts as another species, and so as another step. Whether such a layer would form, or last at a process's temperature, isn't tested here. Each reactant and product is at its lowest found, in a cell of its own with the whole layer. But MoCl5* was sought by landing the free molecule, so a lower form may lie behind a barrier. A path may pass through such a form, and the values still count from the given one.", "the_layer_alone_in_rev-vdW-DF2": {"copies_by_their_bonds": {"C to 3 Mo; O to 2 Mo": 3, "C to 3 Mo; O to 1 Mo": 1, "C to 1 Mo": 1, "C to 2 Mo": 1}}, "search": "The learned potential PET-MAD began 18 scans and 40 guesses with the bonds half made, tried tops in 48 further arrangements of the spectators, and refined the lowest. Another search began from a low pose of MoCl5* that DFT had relaxed. DFT tried only the lowest few paths, and a lower one may exist. Moves between sites, of the spectators too, are taken to be faster than the step.", "known_errors": ["Against 15 barriers of small molecules on Ru, Rh, Ir and NiAl, derived from measurements (three are those of functionals that match molecular beams, one of them RPBE), the mean absolute error was 0.41 eV (46% of the mean size) in rev-vdW-DF2, 0.50 (55%) in r²SCAN+rVV10, 0.35 (39%) in optB88-vdW and 0.16 (18%) in RPBE. On average rev-vdW-DF2 put the 7 from the gas 0.56 eV (77%) too low, the 5 splittings on the surface 0.29 eV (31%) too low and the 3 recombinations 0.28 eV (22%) too high. In rev-vdW-DF2, 29 differences between them of over 0.2 eV (0.87 on average) were 58% off, and 86% had the right sign. So rev-vdW-DF2 missed our pass mark (0.2 eV and 25%, with differences under 50% off and 85% right in sign). RPBE met it. Trends between faces are barely tested. No measured case had a halogen, a precursor or a large ligand, or was on Mo or a silicide.", "In all 26 whole reactions that were checked against tabulated enthalpies (of metal halides, carbonyls and RuO₄), all four methods put the way from the gaseous precursor to the film too far uphill, by a mean 1.6 to 1.9 eV a molecule (47% to 57% of the mean size). Their spread doesn't show this error, and how it's shared among the steps is unknown.", "That check is of clean faces. Among spectators only two values were checked, water's binding among O on Ru and CO's barrier to burning among O on Rh (with 0.44 of a layer, against the measured 0.5), and the mean absolute error was 0.18 eV (20% of the mean size) in rev-vdW-DF2, 0.33 (37%) in r²SCAN+rVV10, 0.18 (21%) in optB88-vdW and 0.27 (30%) in RPBE. These are too few for a pass.", "A lower arrangement may exist. A fragment that is no step's reactant has seldom had such a start.", "Of 161 random states and tops on covered faces, a search twice as long from another seed found one lower by over 0.1 eV for 29 (18%), by 1.12 eV at most, and only a higher one for 25. It found one for 1 of the 2 that had none.", "In 14 random cases with no spin in the narrower cells, VASP's r²SCAN+rVV10 gave the saddles' heights over their two ends within 0.008 eV of this program's on average (1.0% of their mean size), and 0.04 eV at worst."], "outcome": "The top is a saddle that was converged on DFT's forces, with a negative curvature along its mode. DFT relaxations from its two sides gave the structures before and after it. Those could stop at 0.05 eV/Å, so either may be a shelf and no true minimum.", "top_above_the_reactants_eV": {"covered": {"r²SCAN+rVV10": 0.2, "optB88-vdW": 0.19, "RPBE": 0.24}}, "top_above_the_free_molecule_eV": {"covered": {"rev-vdW-DF2": -5.54, "r²SCAN+rVV10": -5.75, "optB88-vdW": -5.58, "RPBE": -3.31, "range": "2.44 eV, 48% of their mean size (0.21 eV without RPBE)", "signs": "agree"}}, "rates": {"about": "By transition-state theory, at kT/h over the highest in free energy of the top and the two sides, with no tunnelling, diffusion or count of equivalent paths. Where two fragments meet, a constant is per site, and is to be multiplied by both coverages. The adsorbate's atoms vibrate harmonically on a rigid slab, with imaginary modes and those under 50 cm⁻¹ raised to that, which understates the entropy of what is loosely bound. They leave out the layer's own vibrations and the entropy of its arrangements. The products apart have no energy here, so no rise to them is counted.", "°C": [200, 300, 400], "forward": {"rev-vdW-DF2_zero_point_change_to_the_top_eV": 0.0, "rev-vdW-DF2_prefactor_over_the_top_at_300_°C_per_s": "2.3e+12", "log10_rate_constant_per_s": {"rev-vdW-DF2": [10.7, 11.0, 11.2], "r²SCAN+rVV10": [10.3, 10.7, 10.9], "optB88-vdW": [10.4, 10.8, 11.0], "RPBE": [9.8, 10.3, 10.6], "range": [0.9, 0.7, 0.6], "range_without_RPBE": [0.4, 0.3, 0.3]}}, "from_the_gas": {"about": "Of an ideal gas that is trapped at every collision, and then either leaves or takes this step, on 15 sites a nm². It assumes a free way to where the path begins, which may be a ready hole in the layer, so the real chance may be orders of magnitude lower.", "collisions_per_site_and_s_at_10_Pa": [4900.0, 4400.0, 4100.0], "log10_chance_per_collision_if_the_way_in_is_free": {"rev-vdW-DF2": [0.0, 0.0, 0.0], "r²SCAN+rVV10": [0.0, 0.0, 0.0], "optB88-vdW": [0.0, 0.0, 0.0], "RPBE": [0.0, 0.0, 0.0], "range": [0.0, 0.0, 0.0], "range_without_RPBE": [0.0, 0.0, 0.0]}}}, "in_rev-vdW-DF2": {"apart": {"MoCl5*": "Mo to 3 Mo; Cl to 2 Mo (×2); Cl to 3 Mo (×2)"}, "along_the_path": {"before": {"eV_against_the_top_on_the_structures_mesh": -0.02, "parting_Mo1–Cl5_Å": 2.57, "bonded": "Mo to 3 Mo; Cl to 1 Mo; Cl to 2 Mo; Cl to 3 Mo (×2)"}, "top": {"eV_against_the_top_on_the_structures_mesh": 0.0, "parting_Mo1–Cl5_Å": 2.82, "bonded": "Mo to 3 Mo; Cl to 1 Mo; Cl to 2 Mo; Cl to 3 Mo (×2)"}, "after": {"eV_against_the_top_on_the_structures_mesh": -0.12, "parting_Mo1–Cl5_Å": 3.44, "bonded": "Mo to 4 Mo; Cl to 1 Mo; Cl to 2 Mo; Cl to 3 Mo (×2)"}}, "at_the_top": {"bonds_to_the_slab_Å": {"Mo1–Mo(s)": [2.56, 2.57, 3.04], "Cl2–Mo(s)": [2.46], "Cl3–Mo(s)": [2.51, 2.56], "Cl4–Mo(s)": [2.56, 2.6, 2.73], "Cl5–Mo(s)": [2.5, 2.6, 2.64]}, "own_bonds_Å": {"Mo1–Cl2": 2.37, "Mo1–Cl3": 2.65, "Mo1–Cl4": 2.59, "Mo1–Cl5": 2.82, "Mo1–Cl6": 2.34}, "bader_charge_e": -1.54, "bader_charges_e": {"Mo1": 1.04, "Cl2": -0.48, "Cl3": -0.54, "Cl4": -0.53, "Cl5": -0.53, "Cl6": -0.49}, "work_function_eV": {"the_layer_alone": 5.74, "with_it": 6.15}, "wavenumbers_cm-1": "9i 66 84 92 106 119 144 150 152 168 180 218 220 226 249 253 321 348", "to_the_nearest_spectators_Å": ["Cl4–C(l) 2.97", "Cl2–O(l) 3.03", "Cl2–C(l) 3.35"], "structure_Å": "Mo1 0.00 0.00 1.99; Cl2 2.20 0.79 2.39; Cl3 -2.65 -0.17 2.01; Cl4 -0.43 2.55 1.92; Cl5 1.48 -2.39 1.86; Cl6 -0.40 -0.67 4.20; Mo(s) 2.04 0.92 -0.06; Mo(s) 0.15 -1.52 -0.07; Mo(s) -0.74 1.08 -0.20; Mo(s) -2.51 -1.55 -0.08; Mo(s) -3.46 0.96 -0.14; Mo(s) 1.07 3.51 -0.15; Mo(s) -1.72 3.65 -0.01; Mo(s) 2.91 -1.63 -0.17; Mo(s) 1.12 -4.11 -0.11; C(l) -2.62 4.54 1.62; O(l) 4.84 -0.65 2.82; C(l) 2.95 3.98 1.73"}}, "notes": ["The clean face's top is no saddle.", "Where a top lies below the reactants or the products, the barrier is only the rise to the higher of those."], "doubts": ["The barrier to getting through the layer from the gas has no estimate here, and may be what limits this step.", "Some of these results are doubtful; see the notes after them."], "notes_on_the_results": {"doubts": ["In rev-vdW-DF2 4 of 5 starts of MoCl5* didn't stay as they were. The lowest of those became MoCl3* + 2 Cl*, 0.34 eV below the given state, which may be short-lived.", "On PET-MAD 19 of 56 starts of MoCl5* broke up, so it may split where it reaches the slab, as most of those starts put it in a ready hole in the layer. Its state is only the lowest that stayed whole.", "In rev-vdW-DF2 2 of 4 starts of MoCl5* on the clean face didn't stay as they were. The lowest of those became MoCl* + 4 Cl*, 1.61 eV below the given state, which may be short-lived.", "On PET-MAD 62 of 64 starts of MoCl5* on the clean face broke up, so it may split as it lands. Its state is only the lowest that stayed whole."]}, "run_times": ["a search for a fragment's layers with the learned potential PET-MAD (104 atoms): 2,762 s on 16 vCPUs (AMD EPYC).", "anneals by molecular dynamics, and relaxations with a learned potential, and not DFT (76 atoms): 126 s on one shared H100.", "relaxations with a learned potential, and not DFT (76 atoms): 2 s on one shared H100.", "rev-vdW-DF2 relaxation of a slab in our DFT code, 4 runs (76 atoms): 74 to 108 s each on 16 vCPUs (AMD EPYC).", "rev-vdW-DF2 single point on a slab in our DFT code, with a search for lower electronic states, 4 runs (76 to 82 atoms): 70 to 608 s each on 16 vCPUs (AMD EPYC, Intel Xeon).", "a search for a fragment's poses with the learned potential PET-MAD (70 atoms): 334 s on 16 vCPUs (AMD EPYC).", "a search for a step's saddles with the learned potential PET-MAD, 3 runs (70 to 82 atoms): 656 to 1,601 s each on 16 vCPUs (AMD EPYC, Intel Xeon).", "a search for a fragment's poses among spectators with the learned potential PET-MAD (82 atoms): 1,482 s on 16 vCPUs (Intel Xeon).", "rev-vdW-DF2 search for a saddle and its ends in our DFT code, with the learned potential PET-MAD choosing the steps, 4 runs (82 atoms): 491 to 8,731 s each on 16 vCPUs (AMD EPYC, Intel Xeon).", "r²SCAN+rVV10 single point on a slab in our DFT code, with a search for lower electronic states, 2 runs (76 to 82 atoms): 171 to 353 s each on 16 vCPUs (AMD EPYC, Intel Xeon).", "optB88-vdW single point on a slab in our DFT code, with a search for lower electronic states, 2 runs (76 to 82 atoms): 102 to 124 s each on 16 vCPUs (Intel Xeon).", "RPBE single point on a slab in our DFT code, with a search for lower electronic states, 2 runs (76 to 82 atoms): 45 to 89 s each on 16 vCPUs (AMD EPYC, Intel Xeon).", "rev-vdW-DF2 force constants of an adsorbate by finite differences in our DFT code (82 atoms): 778 s on 16 vCPUs (Intel Xeon)."]}